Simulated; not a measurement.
{"formula": "Sc2Pd3Ag4", "space_group": "C2/m", "property": "Bader charges", "method": {"name": "r²SCAN, with Bader's analysis of the density", "program": "our DFT code", "known_error": "In our tests on over 100 crystals, our DFT code's and VASP's mean charges of an element differed by 0.01 e in the median, and by about 0.3 e at most, in perchlorates, where our DFT code's match a calculation with all the electrons."}, "notes": ["Sites are numbered by element in the order of the structure's list, and are given only where an element's atoms differ by 0.05 e or more.", "A Bader charge is not an oxidation state: in a salt it's usually smaller, and in an alloy it also counts how the atoms share the space.", "Our own script averages the atoms' charges, and gives any maximum of the density on a bond between two like atoms of a non-metal or metalloid to those atoms.", "Electrons between the atoms, as in an electride, count as an atom's unless the density has a maximum there."], "values": {"mean_charges_e": {"Sc": 1.64, "Pd": -0.68, "Ag": -0.3}, "charges_of_unlike_sites_e": {"Pd1": -0.75, "Pd2": -0.65, "Ag1": -0.24, "Ag2": -0.37}, "mean_basin_volumes_Å3": {"Sc": 10.6, "Pd": 19.4, "Ag": 18.2}}, "structure": {"cell": {"a": 9.55, "b": 4.019, "c": 8.655, "beta": 113.55}, "sites": [["Sc", "4i", 0.3307, 0, 0.7656], ["Pd", "2a", 0, 0, 0], ["Pd", "4i", 0.3313, 0, 0.4404], ["Ag", "4i", 0.0005, 0, 0.336], ["Ag", "4i", 0.3339, 0, 0.1089]], "relaxed_in": "r²SCAN", "starting_structure": "a calculated one from the Alexandria database"}, "ground_state": {"method": "r²SCAN", "program": "our DFT code", "energy_above_hull_meV_per_atom": 59, "magnetic_order": "none"}, "run_times": {"this_property": ["Our DFT code, r²SCAN single point with Bader charges (9 atoms, 576 k-points): 25 s on 16 vCPUs (Intel Xeon)."]}}